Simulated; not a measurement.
{"formula": "WO2", "space_group": "P4_2/mnm", "property": "relaxed structure and formation energy", "method": {"name": "r²SCAN+U (U = 3 eV on W)", "program": "dft", "known_error": "On oxides and halides with a U in our tests, it missed measured formation enthalpies by 0.03 eV per atom and volumes by 1% on average. Its competing phases and elements may have used any of our builds. Put on one zero, their energies agreed within 0.13 meV per atom in nine of ten, but about one magnetic run in fifty ended in another state."}, "notes": ["The values with spin–orbit coupling rest on a further run, with no atom moved and the spins started along c. All the others leave it out.", "The hull is built from a list of measured and predicted phases of these elements, in the same method. Most of those were relaxed by a learned potential and then loosely by DFT, which in a few left the potential's cell as it was.", "The energies of the metals with a U, and of O₂, F₂ and Cl₂, each have a shift that is fitted to measured formation enthalpies.", "The states at the Fermi level are averaged over about 0.1 eV.", "The formation energy is relative to W's fitted energy and O₂'s fitted energy.", "The formation energy isn't corrected for spin–orbit coupling.", "The magnetic orders were compared without spin–orbit coupling, which is strong on W, and can change which is lowest.", "r²SCAN+U can choose the wrong magnetic order, or give one to a crystal that really has none."], "caution": "Some of these results are doubtful; see the notes after them.", "values": {"formation_energy_eV_per_atom": -1.988, "energy_above_hull_meV_per_atom": 0, "band_gap_eV": 0.0, "states_at_fermi_level_per_eV_per_atom": 0.05, "unenhanced_sommerfeld_coefficient_mJ_per_K2_per_mol_of_atoms": 0.12, "density_g_per_cm3": 10.23, "volume_Å3_per_atom": 11.68, "magnetic_order": "ferromagnetic", "kind_of_order_is_decided_in_this_method": true, "net_moment_μB_per_formula_unit": 2.0, "band_gap_with_spin_orbit_eV": 0.0, "states_at_fermi_level_with_spin_orbit_per_eV_per_atom": 0.05, "dimensions_of_bonding": 3, "is_polar": false, "nearest_neighbours_Å": {"W–O": 2.0}, "neighbours": {"W": "6 O (2 at 2.00 and 4 at 2.07 Å) [WO₆ octahedron, angles 77 to 103°]", "O": "3 W (1 at 2.00 and 2 at 2.07 Å)"}, "shortest_distances_of_other_pairs_Å": {"W–W": 3.24}, "lowest_mixture_of_other_formulas": [{"formula": "W17O47", "space_group": "P2/m", "share_of_atoms": 0.908, "formation_energy_eV_per_atom": -2.182, "structure_is_from": "the Materials Project"}, {"formula": "W", "share_of_atoms": 0.092}], "energy_above_that_mixture_meV_per_atom": -7}, "measured": ["Measured on WO2 (δ, P21/c): density 10.82 g/cm³ (theoretical (X-ray) density).", "Measured on WO2 (P21/c): formation enthalpy -587 kJ/mol.", "Measured on WO2 (monoclinic, P21/c): formation enthalpy -589.5 kJ/mol (298 K).", "Measured on WO2 (P21/c): formation enthalpy -570 kJ/mol (298 K).", "Measured on WO2 (P21/c): volume 11.09 Å³/atom (diffraction)."], "structure": {"cell": {"a": 4.649, "c": 3.243}, "sites": [["W", "2a", 0, 0, 0], ["O", "4f", 0.3038, 0.3038, 0]], "relaxed_in": "r²SCAN+U (U = 3 eV on W)", "before_relaxation": {"source": "a calculated one from the Materials Project", "space_group": "P4_2/mnm", "cell": {"a": 4.821, "c": 3.213}, "sites": [["W", "2a", 0, 0, 0], ["O", "4f", 0.2991, 0.2991, 0]]}}, "notes_on_the_results": {"notes": ["One compound that might be among its lowest competing phases, W₈O₂₁ (from the Materials Project, space group Pbam, with 116 atoms in its primitive cell), went uncalculated, so the energy above the hull may be too low.", "DFT reaches this structure both by itself and after a learned potential has taken the relaxation's first steps. No distortion of lower symmetry was looked for, except any that an order of spins or orbitals brings, so the crystal may be unstable against one.", "Through its 6 O, W shares edges with 2 W, and corners with 8 W (W–O–W 129°).", "Another structure of this formula, in space group P2_1/c, lies 10 meV per atom above the crystal.", "The relaxed crystal is itself among the listed phases, one from the Materials Project, and the Materials Project or the COD lists a sample in its space group.", "The lowest calculated mixture of competing phases rests on the fitted energy of W, with which that metal's compounds are usually off by 0.1 eV for each of its atoms, and seldom by over 0.3. Alloys and other metal-rich compounds of W are left out in r²SCAN+U, and one of them might lower the mixture.", "The gap depends on the magnetic order: on the k-points of the final runs in r²SCAN+U, an order with opposed spins at +19.4 meV per W has a gap of about 0.6 eV, where the given order has none.", "Occupations of the d shells' natural orbitals, out of 1 for each spin, with U = 3 eV on W: W, majority 0.98, 0.91, 0.39, 0.35, 0.32 and minority 0.30, 0.28, 0.15, 0.14, 0.10.", "The electrons with a U may settle in several states, and this is the lowest that a search found in this cell.", "It has no gap, as the valence and conduction bands overlap, by at least 0.65 eV.", "A U works against bonds between atoms of Mo or W, and favours moments in their place. In our tests the U stretched the Mo–Mo pairs of four halides 0.6 to 0.7 Å beyond their measured lengths, which r²SCAN alone missed by 0.2 to 0.3. It stretched two other crystals' by 0.2, and left several as they were. In this crystal, atoms of Mo or W have moments, and their polyhedra share edges or faces. Not all such neighbours really bond. But if these do, their moments, their couplings and the gap may be false, and a form with shorter bonds may be more stable. An oxide may also seem much more stable than it is: of 36 with such moments, the U lowered the energy above the hull in 28, and by over 100 meV per atom in 11.", "With spin–orbit coupling it has no gap, as the valence and conduction bands, of both spins together, overlap by at least 0.55 eV. Without it there is none, as they overlap by at least 0.65 eV. The two overlaps come from different k-points, so a change in them needn't all be the coupling's.", "The crystal comes out as a metal with its U, which suits insulators: a U favours moments, and an order of charges or orbitals that would open a gap can be missed."]}, "run_times": {"relaxation_and_ground_state": ["r²SCAN+U single point, 54 runs: from 3 s (6 atoms, 72 k-points, spin-polarised, light settings) to 28 s (12 atoms, 256 k-points, spin-polarised) on 4 vCPUs (AMD EPYC), summing to 8.2 min.", "r²SCAN+U single point, 15 runs (spin-polarised): from 7 s (12 atoms, 192 k-points, light settings) to 46 s (12 atoms, 320 k-points) on 16 vCPUs (AMD EPYC), summing to 5.2 min.", "r²SCAN+U search for the lowest filling of the orbitals, 5 runs (spin-polarised, light settings): from 2 s (6 atoms, 54 k-points) to 3.2 min (12 atoms, 3×3×3 k-mesh) on 4 vCPUs, summing to 5.0 min.", "r²SCAN+U relaxation, 5 runs (6 atoms): from 9 s (512 k-points, spin-polarised, 7 steps) to 24 s (512 k-points, spin-polarised, 9 steps) on 4 vCPUs (AMD EPYC), summing to 69 s.", "r²SCAN+U relaxation, 14 runs (spin-polarised): from 6 s (12 atoms, 5×5×5 k-mesh, 2 steps) to 32 s (24 atoms, 64 k-points, 11 steps) on 16 vCPUs (AMD EPYC), summing to 4.1 min.", "r²SCAN+U single point, 5 runs (12 atoms, 64 k-points, spin-polarised): 13 to 22 s each on 4 vCPUs, summing to 88 s.", "r²SCAN+U relaxation (12 atoms, 256 k-points, spin-polarised, 8 steps): 23 s on 16 vCPUs (AMD EPYC).", "r²SCAN+U single point with band energies, 2 runs (6 atoms, 1,440 k-points, spin-polarised): 9 s (bands at 282 k-points) and 15 s (bands at 906 k-points) on 16 vCPUs (AMD EPYC).", "r²SCAN+U single point with band energies, 2 runs (6 atoms, 1,440 k-points, spin-polarised): 8 s (bands at 15 k-points) and 8 s (bands at 17 k-points) on 4 vCPUs (AMD EPYC).", "r²SCAN+U single point with density of states (6 atoms, 250 k-points, 2,000-point k-mesh for the density of states, spin-polarised): 7 s on 4 vCPUs (AMD EPYC).", "r²SCAN+U+SOC single point with density of states (6 atoms, 250 k-points, 2,000-point k-mesh for the density of states): 23 s on 16 vCPUs (AMD EPYC).", "r²SCAN+U+SOC single point with band energies (6 atoms, 250 k-points, bands at 17 k-points): 24 s on 4 vCPUs (AMD EPYC).", "Together these used 3.9 vCPU-hours."]}}